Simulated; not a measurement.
{"formula": "CuMnTe4O10", "space_group": "P4_2/nbc", "property": "band gap and magnetic moments under pressure", "method": {"name": "r²SCAN+U (U = 1.7 eV on Mn), from cells of slightly less and more volume with the shape and atoms relaxed, at 0 K", "program": "dft", "known_error": "In our tests of r²SCAN on nine mostly stiff crystals without moments, the gap's dE/d ln V was on average 1.0 eV from the measured one and its dE/dP 7 meV per GPa, though a soft crystal's error per GPa can be many times that, and those tests say nothing of a magnet's slopes."}, "notes": ["The slopes leave out spin–orbit coupling, which can change them.", "The remaining notes are on the crystal's structure and ground state.", "r²SCAN+U can choose the wrong magnetic order, or give one to a crystal that really has none."], "caution": "Some of these results are doubtful; see the notes after them.", "structure": {"origin_choice": 2, "cell": {"a": 8.799, "c": 12.725}, "sites": [["Cu", "4c", 0.25, 0.25, 0.25], ["Mn", "4a", 0.25, 0.25, 0], ["Te", "16k", 0.0378, 0.5703, 0.1174], ["O", "8j", 0.5477, 0.5477, 0.25], ["O", "16k", 0.0215, 0.1214, 0.9515], ["O", "16k", 0.1152, 0.1705, 0.3619]], "relaxed_in": "r²SCAN+U (U = 1.7 eV on Mn)", "starting_structure": "a calculated one from the Materials Project"}, "values": {"gap_slope_with_pressure_meV_per_GPa": null, "gap_slope_with_log_volume_eV": null, "least_direct_gap_slope_with_log_volume_eV": -0.88, "log_moment_slope_with_log_volume": 0.03, "hydrostatic_bulk_modulus_GPa": 49.4}, "ground_state": {"method": "r²SCAN+U", "program": "dft", "energy_above_hull_meV_per_atom": 0, "band_gap_eV": 1.46, "band_gap_with_spin_orbit_eV": 1.45, "magnetic_order": "antiferromagnetic", "kind_of_order_is_decided_in_this_method": false}, "notes_on_the_results": {"notes": ["With 2% less and more volume (steps of 0.02 in ln V), and the shape and atoms relaxed, in the same magnetic order, the pressure changes by +1.05 and −0.93 GPa, which is a bulk modulus of 49.4 GPa. Each 1% of volume changes a by 0.46% and c by 0.09%.", "The r²SCAN+U gap changes by −1 meV when squeezed and by −15 meV when stretched. Those make no single slope, as the top of the valence bands moves to another k-point when stretched. The squeezed side alone gives a dE/d ln V of 0.06 eV and the stretched side −0.73, and neither counts as a result.", "The least direct gap changes by +16 meV when squeezed and by −19 meV when stretched, so its dE/d ln V is −0.88 eV and its dE/dP is 17.8 meV per GPa.", "The integral of the spin density's size, which is 0.38 μB per atom, changes by −0.06% when squeezed and by +0.06% when stretched, so d ln m/d ln V is 0.03.", "A slope of under 1 eV in the volume is within the method's error, so even its sign is unsure.", "The remaining notes are on the crystal's structure and ground state.", "The magnetic order is undecided, since the lowest states are too close to rank with confidence.", "The crystal has moments on Cu, which has no U, and in our tests on such compounds the gap in r²SCAN+U was typically a third of HSE06's."]}, "run_times": {"this_property": ["r²SCAN+U relaxation in a fixed cell, 5 runs (64 atoms, 36 k-points, spin-polarised): from 78 s (1 step) to 3.9 min (6 steps) on 16 vCPUs (AMD EPYC), summing to 14 min.", "r²SCAN+U single point with band energies, 3 runs (64 atoms, 36 k-points, spin-polarised): from 2.2 min to 2.7 min (both of those: bands at 23 k-points) on 16 vCPUs, summing to 7.4 min.", "Together these used 5.6 vCPU-hours."]}}